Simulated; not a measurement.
{"formula": "ZnGaAlSe4", "space_group": "I-4", "property": "Seebeck coefficient against doping and temperature", "of": {"carriers": "electrons"}, "method": {"name": "Boltzmann equation at a constant relaxation time, on HSE06's bands with spin–orbit coupling, as our own script fitted them to its levels and r²SCAN's", "program": "The DFT code and BoltzTraP2 26.3.1", "known_error": "In our only tests with gaps over 1 eV in r²SCAN, on three oxides and TiCoSb, whose gaps reach 2.2 eV, it fell short of all 14 measured coefficients, typically by a third."}, "notes": ["BoltzTraP2 interpolated the bands from 257 k-points that symmetry leaves distinct, and misses further points near the edges by about 1 meV.", "Each mass is that of one parabolic band with as many electrons and the same conductivity or Seebeck coefficient.", "The values without an axis are for grains of all orientations side by side.", "While one sign of carrier conducts, the coefficient depends on how the relaxation time changes with energy, and not on its length. The second set of values has scattering in proportion to the density of states, which in doped crystals missed measurements by more, nearly always falling short, and sometimes had the wrong sign.", "Doping only moves the Fermi level in the static crystal's bands, which is crude at 10²¹ per cm³. Phonon drag and polarons are left out, and whether the crystal can be so doped or so heated isn't calculated.", "The remaining notes are on the crystal's structure and ground state.", "The gap in r²SCAN is typically 20 to 30% too narrow, by our tests."], "caution": "Some of these results are doubtful; see the notes after them.", "structure": {"cell": {"a": 5.573, "c": 10.901}, "sites": [["Zn", "2a", 0, 0, 0], ["Ga", "2b", 0, 0, 0.5], ["Al", "2c", 0, 0.5, 0.25], ["Se", "8g", 0.2385, 0.2542, 0.6327]], "relaxed_in": "r²SCAN", "starting_structure": "a calculated one, made by putting other elements into a structure from the Materials Project or the Crystallography Open Database and relaxing it with the learned potential PET-OMat"}, "values": {"net_doping_per_cm3": [1e+18, 1e+19, 1e+20, 1e+21], "seebeck_coefficient_microvolt_per_K": {"300 K": [-285, -115, -47, null], "600 K": [-380, -195, -93, null], "900 K": [-453, -265, -137, null]}, "seebeck_coefficient_with_scattering_by_density_of_states_microvolt_per_K": {"300 K": [-235, -77, 15, null], "600 K": [-320, -136, -3, null], "900 K": [-371, -180, -28, null]}, "seebeck_coefficient_by_axis_microvolt_per_K": {"a": {"300 K": [-285, -115, -46, null], "600 K": [-380, -195, -91, null], "900 K": [-453, -264, -136, null]}, "c": {"300 K": [-284, -114, -51, null], "600 K": [-379, -194, -97, null], "900 K": [-454, -266, -140, null]}}, "conductivity_over_relaxation_time_1e18_per_ohm_m_s": {"300 K": [0.14, 1.3, 10, null], "600 K": [0.13, 1.3, 10, null], "900 K": [0.12, 1.2, 9.8, null]}, "conductivity_over_relaxation_time_by_axis_1e18_per_ohm_m_s": {"a": {"300 K": [0.16, 1.5, 12, null], "600 K": [0.15, 1.4, 12, null], "900 K": [0.14, 1.3, 11, null]}, "c": {"300 K": [0.11, 1.0, 7.7, null], "600 K": [0.097, 0.94, 7.7, null], "900 K": [0.089, 0.86, 7.3, null]}}, "fermi_level_above_the_conduction_band_bottom_eV": {"300 K": [-0.02, 0.08, 0.32, null], "600 K": [-0.09, 0.05, 0.3, null], "900 K": [-0.2, -0.01, 0.26, null]}, "conductivity_mass_in_electron_masses": {"300 K": [0.2, 0.21, 0.27, null], "600 K": [0.21, 0.22, 0.27, null], "900 K": [0.24, 0.24, 0.29, null]}, "seebeck_mass_in_electron_masses": {"300 K": [0.19, 0.2, 0.34, null], "600 K": [0.21, 0.21, 0.36, null], "900 K": [0.24, 0.26, 0.39, null]}, "highest_power_factor_over_relaxation_time_1e10_W_per_m_K2_s": {"300 K": 3.5, "600 K": 13, "900 K": 27}, "doping_at_that_power_factor_per_cm3": {"300 K": 2e+20, "600 K": 4e+20, "900 K": 4e+20}, "seebeck_coefficient_at_that_power_factor_microvolt_per_K": {"300 K": -40, "600 K": -65, "900 K": -91}, "with_a_coefficient_of_at_least_100_microvolt_per_K": {"highest_power_factor_over_relaxation_time_1e10_W_per_m_K2_s": {"300 K": 1.8, "600 K": 7.0, "900 K": 26}, "doping_at_that_power_factor_per_cm3": {"300 K": 7e+18, "600 K": 6e+19, "900 K": 3e+20}, "seebeck_coefficient_at_that_power_factor_microvolt_per_K": {"300 K": -136, "600 K": -101, "900 K": -100}}, "gap_of_these_bands_eV": 2.61}, "ground_state": {"method": "r²SCAN", "program": "dft", "energy_above_hull_meV_per_atom": 2, "magnetic_order": "none"}, "notes_on_the_results": {"notes": ["The bands are r²SCAN's, corrected by a fit to HSE06's own levels at 42 k-points. Near the edges the fit misses a point that is left out of it by about 1 meV, on average.", "The bands have a gap of 2.61 eV, against a gap of 2.14 eV in r²SCAN with spin–orbit coupling.", "Within 0.3 eV of their bottom, the conduction bands have minima at Γ (one valley).", "A null Seebeck coefficient at one doping is where the Fermi level would lie over 0.5 eV beyond the gap, which wasn't calculated.", "The highest power factor is sought among the dopings of 10¹⁷ to 10²¹ per cm³ that give the coefficient the carriers' own sign, and leave the Fermi level within 0.5 eV of the gap. At 600 and 900 K it is still rising at one of those limits. At 300, 600 and 900 K its coefficient is under 100 μV/K in size, so the carriers' own conduction of heat would leave a poor thermoelectric."]}, "run_times": {"this_property": ["r²SCAN+SOC single point with band energies, 3 runs (7 atoms, 4×4×4 k-mesh): from 16 s (bands at 120 k-points) to 58 s (bands at 127 k-points) on 16 vCPUs, summing to 96 s.", "r²SCAN+SOC single point with band energies, 2 runs (7 atoms, 4×4×4 k-mesh): 22 s (bands at 3 k-points) and 23 s (bands at 6 k-points) on 4 vCPUs (Intel Xeon).", "Gaussian-process model of a hybrid's correction to the bands, 3 runs: 2 s each on 4 vCPUs (AMD EPYC), summing to 6 s.", "HSE06+SOC single point with band energies, 2 runs (7 atoms, 3×3×3 k-mesh, light settings): 50 s (bands at 16 k-points) and 2.0 min (bands at 20 k-points) on 16 vCPUs.", "BoltzTraP2, band interpolation and Boltzmann transport (7 atoms, 14 bands, 257 irreducible k-points): 26 s on 4 vCPUs (AMD EPYC).", "BoltzTraP2, band interpolation and search for valleys (7 atoms, 14 bands, 257 irreducible k-points): 18 s on 4 vCPUs (AMD EPYC).", "Together these used 77 vCPU-minutes."]}}